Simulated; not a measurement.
{"formula": "HfZrGeC", "space_group": "P-6m2", "property": "orbital make-up of the electronic states", "method": {"name": "r²SCAN, with Löwdin's projections of the states", "program": "our DFT code", "known_error": "In our tests on 61 crystals, our DFT code and VASP agreed within 0.05 eV on a centre and 1 point on a share nine times in ten, but another choice of orbitals often changes a share by 10 to 60% of itself, and typically moves a centre by 0.1 eV, or by 0.3 for an early metal's d and 0.7 for a metal's p."}, "notes": ["Our DFT code projects the states on free atoms' orbitals, made orthogonal by Löwdin's method, and our own script averages over energy, so counts and shares are approximate.", "A shell's centre is the mean energy of the middle 80% of its filled states, over all its element's atoms, and its marks are the means around their 10% and 90% points. Its count includes its share of the bonds, so a formally empty shell has one too.", "Energies are from the Fermi level, and states are counted down to −17 eV. A shell may have gaps between its marks, so its centre is a mean and needn't be a level. Weight in a distant band can pull a mark far out, and the centre too.", "Densities of states are of both spins, and are converged to about 5%, except beside narrow peaks and in dips. Those at the Fermi level are averaged over about 0.1 eV, so beside a steep edge they take in its tail.", "The rest of the states lies in shells that aren't named, such as most elements' outer s, or in no orbital, as between the atoms. Most metals' empty p shells aren't projected on, so their neighbours' counts and shares take in part of that weight.", "These states are calculated without spin–orbit coupling, which would split Hf 5d."], "structure": {"cell": {"a": 3.318, "c": 13.588}, "sites": [["Hf", "2g", 0, 0, 0.3449], ["Zr", "2h", "1/3", "2/3", 0.159], ["Ge", "1a", 0, 0, 0], ["Ge", "1d", "1/3", "2/3", 0.5], ["C", "2i", "2/3", "1/3", 0.2554]], "relaxed_in": "r²SCAN", "starting_structure": "a calculated one from the Open Quantum Materials Database"}, "values": {"filled_shells": {"Hf 5d": {"electrons_per_atom": 2.9, "centre_eV": null, "lower_mark_eV": null, "upper_mark_eV": -0.8}, "Zr 4d": {"electrons_per_atom": 3.0, "centre_eV": -2.84, "lower_mark_eV": null, "upper_mark_eV": -0.5}, "Ge 4s": {"electrons_per_atom": 1.4, "centre_eV": -8.72, "lower_mark_eV": -10.3, "upper_mark_eV": -5.3}, "Ge 4p": {"electrons_per_atom": 2.8, "centre_eV": -2.85, "lower_mark_eV": -6.0, "upper_mark_eV": -1.3}, "C 2p": {"electrons_per_atom": 3.3, "centre_eV": -3.52, "lower_mark_eV": -5.1, "upper_mark_eV": -2.4}}, "states_at_the_fermi_level_per_eV_per_atom": 0.35, "mean_states_per_eV_per_atom_in_ranges_from_the_fermi_level": {"−1.5 to 0 eV": 0.3, "−0.3 to 0 eV": 0.37, "0 to 0.3 eV": 0.33, "0 to 1.5 eV": 0.4}, "shares_at_the_fermi_level_percent": {"Zr 4d": 44, "Hf 5d": 30, "Ge 4p": 17, "C 2p": 3, "Ge 4s": 1, "the rest": 5}, "states_at_the_fermi_level_per_eV_per_atom_of_its_element": {"Hf 5d": 0.41, "Zr 4d": 0.62, "Ge 4s": 0.012, "Ge 4p": 0.24, "C 2p": 0.047}}, "ground_state": {"method": "r²SCAN", "program": "our DFT code", "energy_above_hull_meV_per_atom": 84, "magnetic_order": "none"}, "notes_on_the_results": {"notes": ["Part of Hf 5d lies far down, among the s bands, which pull its lower mark down to −9.1 eV, and can pull its centre too, which comes out at −3.36 eV, so neither is given as a value.", "Part of Zr 4d lies far down, among the s bands, which pull its lower mark down to −7.9 eV, so that isn't given as a value.", "Within 1.5 eV of the Fermi level the density of states, per eV and atom and averaged over about 0.1 eV, is highest (0.49) at +1.15 eV. Within 1.5 eV of the Fermi level it is lowest (0.22) at −0.75 eV."]}, "run_times": {"this_property": ["Our DFT code, r²SCAN single point with density of states (8 atoms, 432 k-points, 2,645-point k-mesh for the density of states): 69 s on 4 vCPUs (AMD EPYC)."]}}